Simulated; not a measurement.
{"formula": "TlMo6O17", "space_group": "P-3m1", "property": "electric field gradients and quadrupole couplings", "method": {"name": "r²SCAN+U (U = 2.7 eV on Mo)", "program": "dft", "known_error": "In our tests on 74 crystals, none a known magnet or with a U, 83 quadrupole couplings lay typically 10% from the measured ones, but small ones can be far off, and in four salts with nearly degenerate d orbitals Fe's Mössbauer splittings were mostly 1.6 to 3 times too large."}, "notes": ["The gradients are for atoms at rest. Vzz is the tensor's principal value of largest size. A coupling is the size of eQVzz/h, for the isotope's tabulated quadrupole moment Q (Stone, IAEA, INDC(NDS)-0833, 2021). A site's number counts its element's sites in the structure's order.", "Spin–orbit coupling is left out, which can move the gradients at and beside Tl. In our tests it moved some heavy elements' by next to nothing, and Bi's in Bi₂Se₃ by over half.", "We haven't compared a gradient at Tl with measurement, so the known error doesn't cover it.", "The remaining notes are on the crystal's structure and ground state.", "r²SCAN+U can choose the wrong magnetic order, or give one to a crystal that really has none.", "A U can give moments to a compound with one d electron that really has none, as it does the metal SrVO₃, and VO₂, whose ions really pair."], "caution": "Some of these results are doubtful; see the notes after them.", "values": {"sites": {"Tl": {"Vzz_1e21_V_per_m2": -8.82, "asymmetry": 0.01}, "Mo1": {"Vzz_1e21_V_per_m2": 4.34, "asymmetry": 0.01, "isotope": "95Mo", "quadrupole_coupling_size_MHz": 2.31, "highest_NQR_line_MHz": 0.693}, "Mo2": {"Vzz_1e21_V_per_m2": -0.66, "asymmetry": 0.86, "isotope": "95Mo", "quadrupole_coupling_size_MHz": 0.349, "highest_NQR_line_MHz": 0.094}, "Mo3": {"Vzz_1e21_V_per_m2": 2.97, "asymmetry": 0.4, "isotope": "95Mo", "quadrupole_coupling_size_MHz": 1.58, "highest_NQR_line_MHz": 0.46}, "O1": {"Vzz_1e21_V_per_m2": 0.84, "asymmetry": 0.12, "Vzz_axis": "along c (towards a neighbouring Mo)", "isotope": "17O", "quadrupole_coupling_size_MHz": 0.518, "highest_NQR_line_MHz": 0.155}, "O2": {"Vzz_1e21_V_per_m2": 2.71, "asymmetry": 0.68, "isotope": "17O", "quadrupole_coupling_size_MHz": 1.67, "highest_NQR_line_MHz": 0.467}, "O3": {"Vzz_1e21_V_per_m2": 4.31, "asymmetry": 0.2, "Vzz_axis": "at 12° to its shortest bond (to Mo)", "isotope": "17O", "quadrupole_coupling_size_MHz": 2.66, "highest_NQR_line_MHz": 0.793}, "O4": {"Vzz_1e21_V_per_m2": 2.74, "asymmetry": 0.22, "isotope": "17O", "quadrupole_coupling_size_MHz": 1.7, "highest_NQR_line_MHz": 0.504}}}, "structure": {"cell": {"a": 5.559, "c": 14.046}, "sites": [["Tl", "1a", 0, 0, 0], ["Mo", "2c", 0, 0, 0.2861], ["Mo", "2d", "1/3", "2/3", 0.1409], ["Mo", "2d", "1/3", "2/3", 0.5687], ["O", "2d", "1/3", "2/3", 0.018], ["O", "3f", 0.5, 0, 0.5], ["O", "6i", 0.1588, 0.8412, 0.1817], ["O", "6i", 0.1631, 0.8369, 0.6551]], "relaxed_in": "r²SCAN+U (U = 2.7 eV on Mo)", "starting_structure": "a calculated one from the Materials Project"}, "ground_state": {"method": "r²SCAN+U", "program": "dft", "energy_above_hull_meV_per_atom": 13, "magnetic_order": "antiferromagnetic"}, "notes_on_the_results": {"notes": ["By Löwdin's projections, O2's p orbital along the axis of Vzz holds 1.55 electrons, and the two across it 1.62 each on average; O3's p orbital along the axis of Vzz holds 1.54 electrons, and the two across it 1.67 each on average; O4's p orbital along the axis of Vzz holds 1.55 electrons, and the two across it 1.62 each on average. These counts move charge from anions to cations, so they compare only between sites with like neighbours, and to about 0.03 electron. In our tests an imbalance of under 0.2 electron followed the gradient poorly.", "At Tl, Mo1, Mo2 and Mo3, a coarser mesh of k-points may change the gradient by up to a quarter, or by 0.04 × 10²¹ V/m² where it is small.", "The gradients are those of the magnetic state, whose order, uneven filling of the orbitals or slight distortion can give a site a gradient or an asymmetry that the structure's symmetry forbids. Where it makes a site's atoms differ, the largest is given. Vzz runs from +1.76 to +2.71 at O2 and from +2.62 to +2.74 at O4. An NQR line leaves out the hyperfine field of that order, which would split it.", "Where the asymmetry is near 1, Vzz's sign and axis say little.", "The remaining notes are on the crystal's structure and ground state.", "In its magnetic order, a distortion shifts atoms by up to 0.01 Å, which is averaged out in the structure that is given.", "The electrons with a U may settle in several states, and this is the lowest that a search found in this cell.", "The ground state's Fermi level lies about 0.9 eV above a gap of about 1.3 eV, with 6 electrons between them for every 48 atoms.", "The crystal comes out as a metal with its U, which suits insulators: a U favours moments, and an order of charges or orbitals that would open a gap can be missed."]}, "run_times": {"this_property": ["r²SCAN+U single point with electric field gradients, 2 runs (48 atoms, spin-polarised): 3.5 min (72 k-points) and 5.5 min (144 k-points) on 16 vCPUs (AMD EPYC).", "r²SCAN+U single point (48 atoms, 126 k-points, spin-polarised): 6.1 min on 16 vCPUs (AMD EPYC).", "Together these used 4.0 vCPU-hours."]}}